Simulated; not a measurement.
{"formula": "BaAg2SnSe4", "space_group": "I222", "property": "shifts of the vibrations at Γ with pressure", "method": {"name": "harmonic modes at Γ, from force constants by displacements in r²SCAN+rVV10, in cells with 1% less and more volume, with the shape and atoms relaxed", "program": "The DFT code, with our own scripts for the modes and their slopes", "known_error": "In our tests on 14 insulators without moments, half of 62 measured slopes, all under 10 cm⁻¹ per GPa, were met within 0.4, and nine in ten within 1.1."}, "notes": ["A Grüneisen parameter is −d ln ν/d ln V, and a slope is that times the frequency over the bulk modulus, both at zero pressure and 0 K.", "Under 50 cm⁻¹ neither a Grüneisen parameter nor a slope counts as a value, since a small error in the forces can change them much.", "In our tests, two codes' Grüneisen parameters differed by up to 0.15 for lines above 170 cm⁻¹, and mostly by up to 0.4 for those from 90 to 150, and none under 90 was compared. For a line near 90 cm⁻¹ that pressure softens fast, they were −5.9 and −4.4.", "Polar modes are taken at their transverse frequencies.", "The values leave out spin–orbit coupling.", "The remaining notes are on the crystal's structure and ground state.", "r²SCAN+rVV10 puts Cu's and Ag's filled d levels too high, so such a compound's gap is typically 0.6 to 1.1 eV too narrow, and can close."], "values": {"highest_mode_slope_cm-1_per_GPa": 5.0, "highest_mode_gruneisen_parameter": 0.72, "least_gruneisen_parameter_of_modes_from_50_cm-1": -0.19, "modes": [{"frequency_cm-1": 35, "symmetry": "B3", "allowed_in": "Raman and infrared", "gruneisen_parameter": null, "slope_cm-1_per_GPa": null, "kinetic_energy_and_motion": "Ba 38%, Ag 34%, Se 27%"}, {"frequency_cm-1": 41, "symmetry": "B2", "allowed_in": "Raman and infrared", "gruneisen_parameter": null, "slope_cm-1_per_GPa": null, "kinetic_energy_and_motion": "Ag 49%, Se 26%, Ba 19%"}, {"frequency_cm-1": 42, "symmetry": "B1", "allowed_in": "Raman and infrared", "gruneisen_parameter": null, "slope_cm-1_per_GPa": null, "kinetic_energy_and_motion": "Ag 71%"}, {"frequency_cm-1": 49, "symmetry": "B3", "allowed_in": "Raman and infrared", "gruneisen_parameter": null, "slope_cm-1_per_GPa": null, "kinetic_energy_and_motion": "Ag 65%, Se 18%"}, {"frequency_cm-1": 60, "symmetry": "B2", "allowed_in": "Raman and infrared", "gruneisen_parameter": 3.6, "slope_cm-1_per_GPa": 6.4, "kinetic_energy_and_motion": "Se 31%, Ag 29%, Ba 25%; stretches Ag–Se"}, {"frequency_cm-1": 65, "symmetry": "A", "allowed_in": "Raman", "gruneisen_parameter": 0.1, "slope_cm-1_per_GPa": 0.2, "kinetic_energy_and_motion": "Ag 100%"}, {"frequency_cm-1": 71, "symmetry": "B2", "allowed_in": "Raman and infrared", "gruneisen_parameter": 0.6, "slope_cm-1_per_GPa": 1.2, "kinetic_energy_and_motion": "Ag 42%, Se 34%, Sn 20%"}, {"frequency_cm-1": 85, "symmetry": "B1", "allowed_in": "Raman and infrared", "gruneisen_parameter": 1.3, "slope_cm-1_per_GPa": 3.1, "kinetic_energy_and_motion": "Ba 48%, Sn 26%, Se 24%"}, {"frequency_cm-1": 96, "symmetry": "B3", "allowed_in": "Raman and infrared", "gruneisen_parameter": 1.1, "slope_cm-1_per_GPa": 2.9, "kinetic_energy_and_motion": "Se 37%, Sn 35%, Ag 18%"}, {"frequency_cm-1": 103, "symmetry": "B3", "allowed_in": "Raman and infrared", "gruneisen_parameter": 2.4, "slope_cm-1_per_GPa": 7.2, "kinetic_energy_and_motion": "Se 70%, Ba 25%"}, {"frequency_cm-1": 103, "symmetry": "A", "allowed_in": "Raman", "gruneisen_parameter": 1.1, "slope_cm-1_per_GPa": 3.2, "kinetic_energy_and_motion": "Se 100%"}, {"frequency_cm-1": 107, "symmetry": "B2", "allowed_in": "Raman and infrared", "gruneisen_parameter": 2.6, "slope_cm-1_per_GPa": 8.0, "kinetic_energy_and_motion": "Se 65%, Ba 34%"}, {"frequency_cm-1": 127, "symmetry": "B1", "allowed_in": "Raman and infrared", "gruneisen_parameter": 1.5, "slope_cm-1_per_GPa": 5.7, "kinetic_energy_and_motion": "Se 67%, Ba 21%"}, {"frequency_cm-1": 135, "symmetry": "A", "allowed_in": "Raman", "gruneisen_parameter": -0.1, "slope_cm-1_per_GPa": -0.4, "kinetic_energy_and_motion": "Se 100%; stretches Ag–Se"}, {"frequency_cm-1": 144, "symmetry": "B1", "allowed_in": "Raman and infrared", "gruneisen_parameter": 0.7, "slope_cm-1_per_GPa": 2.7, "kinetic_energy_and_motion": "Se 98%; stretches Ag–Se"}, {"frequency_cm-1": 190, "symmetry": "B3", "allowed_in": "Raman and infrared", "gruneisen_parameter": -0.19, "slope_cm-1_per_GPa": -1.0, "kinetic_energy_and_motion": "Ag 52%, Se 48%; stretches Ag–Se"}, {"frequency_cm-1": 192, "symmetry": "B2", "allowed_in": "Raman and infrared", "gruneisen_parameter": -0.11, "slope_cm-1_per_GPa": -0.6, "kinetic_energy_and_motion": "Ag 49%, Se 46%; stretches Ag–Se"}, {"frequency_cm-1": 194, "symmetry": "A", "allowed_in": "Raman", "gruneisen_parameter": 0.58, "slope_cm-1_per_GPa": 3.2, "kinetic_energy_and_motion": "Se 100%; stretches Sn–Se"}, {"frequency_cm-1": 236, "symmetry": "B1", "allowed_in": "Raman and infrared", "gruneisen_parameter": 0.57, "slope_cm-1_per_GPa": 3.9, "kinetic_energy_and_motion": "Se 57%, Sn 42%; stretches Sn–Se"}, {"frequency_cm-1": 237, "symmetry": "B3", "allowed_in": "Raman and infrared", "gruneisen_parameter": 0.68, "slope_cm-1_per_GPa": 4.7, "kinetic_energy_and_motion": "Se 60%, Sn 39%; stretches Sn–Se"}, {"frequency_cm-1": 238, "symmetry": "B2", "allowed_in": "Raman and infrared", "gruneisen_parameter": 0.72, "slope_cm-1_per_GPa": 5.0, "kinetic_energy_and_motion": "Se 59%, Sn 40%; stretches Sn–Se"}], "bulk_modulus_GPa": 34, "percent_change_of_axes_for_1_percent_of_volume": {"a": 0.03, "b": 0.48, "c": 0.5}}, "structure": {"cell": {"a": 7.14, "b": 7.463, "c": 8.339}, "sites": [["Ag", "4i", 0, 0, 0.3208], ["Ba", "2b", 0.5, 0, 0], ["Sn", "2d", 0, 0.5, 0], ["Se", "8k", 0.205, 0.3019, 0.1738]], "relaxed_in": "r²SCAN+rVV10", "starting_structure": "a measured one from the Crystallography Open Database"}, "ground_state": {"method": "r²SCAN+rVV10", "program": "dft", "energy_above_hull_meV_per_atom": 0, "magnetic_order": "none"}, "notes_on_the_results": {"notes": ["A separate calculation of its harmonic spectrum, by frozen waves, found no imaginary mode at its own wavevectors."]}, "run_times": {"this_property": ["r²SCAN+rVV10 relaxation in a fixed cell, 6 runs (8 atoms, 192 k-points): from 9 s (1 step) to 22 s (5 steps) on 16 vCPUs (AMD EPYC), summing to 83 s.", "r²SCAN+rVV10 finite-difference Γ-point phonons with their ground state, 4 runs (8 atoms): from 77 s (192 k-points) to 4.7 min (9×9×9 k-mesh) on 16 vCPUs (AMD EPYC), summing to 13 min.", "Together these used 3.8 vCPU-hours."]}}